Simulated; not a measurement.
{"formula": "La5Si2Sb2", "space_group": "Cmce", "property": "relaxed structure and formation energy", "method": {"name": "r²SCAN+rVV10", "program": "dft", "known_error": "On compounds with a large volume per atom in our tests, it missed measured formation enthalpies by 0.06 eV per atom and volumes by 1.7% on average. Its competing phases and elements may have used any of our builds. Put on one zero, their energies agreed within 0.13 meV per atom in nine of ten, but about one magnetic run in fifty ended in another state."}, "notes": ["A learned potential took the relaxation's first steps, and DFT finished it. No distortion of lower symmetry was looked for, except any that an order of spins or orbitals brings, so the crystal may be unstable against one.", "The values with spin–orbit coupling rest on a further run, with no atom moved and the spins started along c. All the others leave it out.", "The hull is built from a list of measured and predicted phases of these elements, in the same method. Most of those were relaxed by a learned potential and then loosely by DFT, which in a few left the potential's cell as it was.", "The states at the Fermi level are averaged over about 0.1 eV.", "A label such as La1 counts that element's sites, in the structure's order.", "The formation energy is relative to double hcp La, diamond Si and rhombohedral Sb.", "Our list of phases has no other structure of this formula, so none was compared.", "r²SCAN+rVV10 can give a metal moments that are too large, or that the real one lacks, and can choose the wrong order."], "structure": {"cell": {"a": 15.954, "b": 8.245, "c": 8.272}, "sites": [["La", "4a", 0, 0, 0], ["La", "16g", 0.1311, 0.1769, 0.3247], ["Si", "8f", 0, 0.1086, 0.6081], ["Sb", "8d", 0.2078, 0, 0]], "relaxed_in": "r²SCAN+rVV10", "before_relaxation": {"source": "a calculated one from the Alexandria database", "space_group": "Cmce", "cell": {"a": 15.923, "b": 8.257, "c": 8.316}, "sites": [["La", "4a", 0, 0, 0], ["La", "16g", 0.1304, 0.1765, 0.3247], ["Si", "8f", 0, 0.1115, 0.6119], ["Sb", "8d", 0.2075, 0, 0]]}}, "values": {"formation_energy_eV_per_atom": -1.078, "energy_above_hull_meV_per_atom": 7, "cohesive_energy_eV_per_atom": 5.12, "band_gap_eV": 0.0, "states_at_fermi_level_per_eV_per_atom": 0.67, "unenhanced_sommerfeld_coefficient_mJ_per_K2_per_mol_of_atoms": 1.58, "density_g_per_cm3": 6.07, "volume_Å3_per_atom": 30.22, "magnetic_order": "ferromagnetic", "kind_of_order_is_decided_in_this_method": true, "net_moment_μB_per_formula_unit": 2.11, "formation_energy_with_spin_orbit_eV_per_atom": -1.08, "band_gap_with_spin_orbit_eV": 0.0, "states_at_fermi_level_with_spin_orbit_per_eV_per_atom": 0.66, "dimensions_of_bonding": 3, "is_polar": false, "nearest_neighbours_Å": {"Si–Si": 2.53, "La–Si": 3.19, "La–Sb": 3.27}, "neighbours": {"La1": "2 Sb at 3.31 Å, 4 Si (2 at 3.35 and 2 at 3.36 Å) and 8 La (4 at 3.68 and 4 at 3.70 Å)", "La2": "3 Si (1 at 3.19, 1 at 3.20 and 1 at 3.27 Å), 3 Sb (1 at 3.27 and 2 at 3.29 Å) and 3 La (1 at 3.68, 1 at 3.70 and 1 at 3.99 Å)", "Si": "1 Si at 2.53 Å and 8 La at 3.19 to 3.36 Å", "Sb": "7 La (2 at 3.27, 4 at 3.29 and 1 at 3.31 Å)"}, "lowest_mixture_of_other_formulas": [{"formula": "La4Si3", "space_group": "I-43d", "share_of_atoms": 0.467, "formation_energy_eV_per_atom": -0.764, "structure_is_by_analogy": true}, {"formula": "LaSb", "space_group": "Fm-3m", "share_of_atoms": 0.356, "formation_energy_eV_per_atom": -1.52, "structure_is_from": "the Materials Project"}, {"formula": "La5SiSb2", "space_group": "Pnma", "share_of_atoms": 0.178, "formation_energy_eV_per_atom": -1.056, "structure_is_by_analogy": true}], "energy_above_that_mixture_meV_per_atom": 7}, "run_times": {"relaxation_and_ground_state": ["The learned potential PET-MAD, first guess at the structure, which DFT may not use (18 atoms): 11 s on 4 vCPUs (AMD EPYC).", "r²SCAN+rVV10 single point, 16 runs: from 12 s (18 atoms, 90 k-points, light settings) to 5.4 min (72 atoms, 60 k-points, spin-polarised) on 16 vCPUs (AMD EPYC), summing to 22 min.", "r²SCAN+rVV10 relaxation, 5 runs (spin-polarised): from 88 s (18 atoms, 90 k-points, 7 steps) to 4.7 min (36 atoms, 120 k-points, 2 steps) on 16 vCPUs (AMD EPYC), summing to 18 min.", "r²SCAN+rVV10 single point with band energies, 3 runs (18 atoms, 240 k-points, spin-polarised): from 52 s (bands at 21 k-points) to 97 s (bands at 100 k-points) on 16 vCPUs (AMD EPYC), summing to 3.7 min.", "r²SCAN+rVV10 single point with density of states (18 atoms, 36 k-points, 288-point k-mesh for the density of states, spin-polarised): 50 s on 16 vCPUs (AMD EPYC).", "r²SCAN+rVV10+SOC single point with density of states (18 atoms, 36 k-points, 288-point k-mesh for the density of states): 2.4 min on 16 vCPUs (AMD EPYC).", "Together these used 12 vCPU-hours."]}}